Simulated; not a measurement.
{"formula": "NiRhSn4", "space_group": "P4/mmm", "property": "orbital make-up of the electronic states", "method": {"name": "r²SCAN, with Löwdin's projections of the states", "program": "our DFT code", "known_error": "In our tests on 61 crystals, our DFT code and VASP agreed within 0.05 eV on a centre and 1 point on a share nine times in ten, but another choice of orbitals often changes a share by 10 to 60% of itself, and typically moves a centre by 0.1 eV, or by 0.3 for an early metal's d and 0.7 for a metal's p."}, "notes": ["Our DFT code projects the states on free atoms' orbitals, made orthogonal by Löwdin's method, and our own script averages over energy, so counts and shares are approximate.", "A shell's centre is the mean energy of the middle 80% of its filled states, over all its element's atoms, and its marks are the means around their 10% and 90% points. Its count includes its share of the bonds, so a formally empty shell has one too.", "Energies are from the Fermi level, and states are counted down to −12 eV, or −17 for Sn 5s and Sn 5p. A shell may have gaps between its marks, so its centre is a mean and needn't be a level. Weight in a distant band can pull a mark far out, and the centre too.", "Densities of states are of both spins, and are converged to about 5%, except beside narrow peaks and in dips. Those at the Fermi level are averaged over about 0.1 eV, so beside a steep edge they take in its tail.", "The rest of the states lies in shells that aren't named, such as most elements' outer s, or in no orbital, as between the atoms. Most metals' empty p shells aren't projected on, so their neighbours' counts and shares take in part of that weight.", "These states are calculated without spin–orbit coupling, which would split Sn 5p."], "values": {"filled_shells": {"Ni 3d": {"electrons_per_atom": 8.9, "centre_eV": -2.18, "lower_mark_eV": -3.4, "upper_mark_eV": -1.3}, "Rh 4d": {"electrons_per_atom": 8.5, "centre_eV": -2.87, "lower_mark_eV": -4.9, "upper_mark_eV": -1.4}, "Sn 5s": {"electrons_per_atom": 1.4, "centre_eV": -7.85, "lower_mark_eV": -10.5, "upper_mark_eV": -2.9}, "Sn 5p": {"electrons_per_atom": 2.6, "centre_eV": -3.83, "lower_mark_eV": -8.3, "upper_mark_eV": -0.9}}, "states_at_the_fermi_level_per_eV_per_atom": 0.38, "mean_states_per_eV_per_atom_in_ranges_from_the_fermi_level": {"−1.5 to 0 eV": 0.52, "−0.3 to 0 eV": 0.3, "0 to 0.3 eV": 0.37, "0 to 1.5 eV": 0.41}, "shares_at_the_fermi_level_percent": {"Sn 5p": 44, "Ni 3d": 19, "Sn 5s": 16, "Rh 4d": 15, "the rest": 6}, "states_at_the_fermi_level_per_eV_per_atom_of_its_element": {"Ni 3d": 0.43, "Rh 4d": 0.34, "Sn 5s": 0.09, "Sn 5p": 0.25}}, "structure": {"cell": {"a": 4.445, "c": 6.259}, "sites": [["Ni", "1a", 0, 0, 0], ["Rh", "1d", 0.5, 0.5, 0.5], ["Sn", "4i", 0, 0.5, 0.2446]], "relaxed_in": "r²SCAN", "starting_structure": "a calculated one from the Alexandria database"}, "ground_state": {"method": "r²SCAN", "program": "our DFT code", "energy_above_hull_meV_per_atom": 0, "magnetic_order": "none"}, "notes_on_the_results": {"notes": ["Within 1.5 eV of the Fermi level the density of states, per eV and atom and averaged over about 0.1 eV, is highest (0.94) at the lower end of that range. Within 1.5 eV of the Fermi level it is lowest (0.27) at −0.25 eV."]}, "run_times": {"this_property": ["Our DFT code, r²SCAN single point with density of states (6 atoms, 384 k-points, 2,475-point k-mesh for the density of states): 36 s on 4 vCPUs (AMD EPYC)."]}}